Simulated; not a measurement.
{"formula": "MgFeAlO4", "space_group": "P4_122", "property": "lattice thermal conductivity", "of": {"temperature_K": 300}, "method": {"name": "the phonons' Boltzmann equation with three-phonon, four-phonon and isotope scattering but none by spins, and wave-like tunnelling between branches, on forces from r²SCAN+U", "program": "The DFT code, phono3py 4.13 and FourPhonon 1.3, with our own scripts for the force constants", "known_error": "In our test of r²SCAN near 300 K on 44 crystals that are bonded in three dimensions, it lay typically 13% above single crystals' measured values and 50% above polycrystals', and one in ten was off by a factor of 2. None of those was a metal or a magnet, or held hydrogen."}, "notes": ["The conductivity is a mean over directions, for the perfect lattice as it is at 0 K, whether or not that survives to this temperature.", "The force constants were fitted to the forces in 26 randomly displaced supercells, with Born charges found by perturbation theory with PBEsol+U, on the crystal as relaxed in that, with a U of 3.5 eV on Fe.", "The forces are those of the antiferromagnetic state that was calculated, at 0 K. Heat that the spins carry is left out, and so is their scattering of phonons. That scattering would lower the lattice's part, above all where the spins are disordered. In our test at 300 K, MnF₂, MnO and MnTe, and NiO and Fe₂O₃ with a U, came out at 0.7 to 1.4 times their measured conductivities, but Cr₂O₃ at 3.4 times.", "The strongest bonds set the cubic forces' share, which says little of a loosely held atom.", "The carriers' medians are weighted by the heat that each mode carries, and that of the free path needn't be the product of the other two. These medians follow whichever modes still carry the heat, so more scattering can raise them.", "Branches are counted from the lowest at each wavevector.", "The phonons' mesh has 245 wavevectors, and a listed mode's share of the heat is that of all its equivalent wavevectors together. The modes nearest Γ also stand for the longer waves that the mesh misses, so their shares, and those of the lowest frequencies, depend on the mesh.", "Tunnelling between branches is in the conductivity, and is left out of the shares of the heat and of the medians.", "The crystal is taken as perfectly ordered, and any mixing of its elements on one kind of site, as in a solid solution, would usually lower the conductivity, and greatly if their masses differ widely.", "An element's sites are numbered in the order in which the structure lists them.", "The heat capacity and the diffusivity too are the vibrations' alone.", "Wavevectors q are in the reciprocal axes of the conventional cell.", "The remaining notes are on the crystal's structure and ground state.", "In our tests on oxides, the gap in r²SCAN with a U missed measured ones by 0.5 eV on average, and was about as often too wide as too narrow.", "r²SCAN+U can choose the wrong magnetic order, or give one to a crystal that really has none."], "values": {"conductivity_W_per_m_K": 21, "conductivity_by_axis_W_per_m_K": {"a": 20, "b": 20, "c": 22}, "isotopically_pure_conductivity_W_per_m_K": 21, "conductivity_in_100_nm_grains_W_per_m_K": 8.9, "conductivity_by_axis_within_one_100_nm_grain_W_per_m_K": {"a": 8.6, "b": 8.6, "c": 9.5}, "frequency_below_which_heat_is_carried_in_100_nm_grains_cm-1": {"50%": 109, "90%": 268}, "percent_of_heat_by_the_lowest_three_branches_in_100_nm_grains": 72, "lattice_thermal_diffusivity_mm2_per_s": 7.1, "isochoric_heat_capacity_MJ_per_m3_K": 2.91, "heat_carriers": {"median_free_path_nm": 160, "median_speed_km_per_s": 5.1, "median_lifetime_ps": 23, "percent_of_heat_capacity_that_carries_half_the_heat": 0.39}, "frequency_below_which_heat_is_carried_cm-1": {"50%": 82, "90%": 147}, "percent_of_heat_by_frequency_cm-1": {"0 to 50": 21, "50 to 75": 23, "75 to 100": 22, "100 to 125": 19, "125 to 150": 7, "150 to 175": 2, "175 to 200": 1, "200 to 225": 1, "225 to 250": 1, "over 250": 5}, "percent_of_heat_by_branch": {"1": 25, "2": 36, "3": 26, "4": 3, "5": 2, "6": 0, "7 to 84": 7}, "modes_that_carry_the_most_heat": [{"branch": 2, "at": "q = (1/7, 0, 0)", "equivalent_wavevectors": 4, "frequency_cm-1": 45, "speed_km_per_s": 5.5, "lifetime_ps": 120, "percent_of_heat": 7.9}, {"branch": 3, "at": "q = (1/7, 0, 0)", "equivalent_wavevectors": 4, "frequency_cm-1": 73, "speed_km_per_s": 8.7, "lifetime_ps": 44, "percent_of_heat": 7.3}, {"branch": 3, "at": "q = (1/7, 0, 1/5)", "equivalent_wavevectors": 8, "frequency_cm-1": 104, "speed_km_per_s": 8.7, "lifetime_ps": 22, "percent_of_heat": 6.1}, {"branch": 2, "at": "q = (0, 0, 1/5)", "equivalent_wavevectors": 2, "frequency_cm-1": 45, "speed_km_per_s": 5.4, "lifetime_ps": 130, "percent_of_heat": 4.1}, {"branch": 2, "at": "q = (1/7, 0, 1/5)", "equivalent_wavevectors": 8, "frequency_cm-1": 54, "speed_km_per_s": 4.8, "lifetime_ps": 47, "percent_of_heat": 4.1}, {"branch": 1, "at": "q = (0, 0, 1/5)", "equivalent_wavevectors": 2, "frequency_cm-1": 45, "speed_km_per_s": 5.4, "lifetime_ps": 120, "percent_of_heat": 3.9}, {"branch": 2, "at": "q = (1/7, 1/7, 1/5)", "equivalent_wavevectors": 8, "frequency_cm-1": 77, "speed_km_per_s": 5.3, "lifetime_ps": 39, "percent_of_heat": 3.6}, {"branch": 1, "at": "q = (1/7, 1/7, 0)", "equivalent_wavevectors": 4, "frequency_cm-1": 62, "speed_km_per_s": 5.2, "lifetime_ps": 59, "percent_of_heat": 3.0}], "heat_capacity_weighted_anharmonic_linewidth_percent_of_frequency": 1.1, "cubic_forces_at_classical_thermal_displacements_percent_of_harmonic": 13, "four_phonon_percent_of_heat_carrying_phonons_scattering": 2, "tunnelling_percent_of_conductivity": 3}, "structure": {"cell": {"a": 5.864, "c": 8.246}, "sites": [["Mg", "4c", 0.2512, 0.2512, 0.375], ["Fe", "4a", 0, 0.2577, 0], ["Al", "4b", 0.5, 0.2581, 0], ["O", "8d", 0.0314, 0.2625, 0.7539], ["O", "8d", 0.2622, 0.4819, 0.9819]], "relaxed_in": "r²SCAN+U (U = 2.5 eV on Fe)", "starting_structure": "a calculated one from the Open Quantum Materials Database"}, "ground_state": {"method": "r²SCAN+U", "program": "dft", "energy_above_hull_meV_per_atom": 26, "magnetic_order": "antiferromagnetic"}, "notes_on_the_results": {"notes": ["The conductivity would be 2% higher without four-phonon scattering, and unchanged in the relaxation-time approximation.", "Our own correction for the longest sound waves, which phono3py's mesh samples poorly, gives 20% of the conductivity.", "The grains' walls are taken to scatter every phonon. The conductivity in grains includes 0.71 W/(m K) of tunnelling, which was calculated again with the walls' scattering added to the modes' widths. The values by axis within one grain include tunnelling.", "Tunnelling isn't calculated again for the mean values without four-phonon scattering and with one isotope of each element, but is held at 0.70 W/(m K).", "By the fitted force constants, the lowest optical mode at Γ is 149 cm⁻¹, with 62% of its kinetic energy on Fe, 22% on O (12% on O1) and 12% on Al; and the lowest mode of the waves that double the cell, at Z, is 104 cm⁻¹, moving the atoms mostly perpendicular to c, with 41% of its kinetic energy on Fe, 33% on O (17% on O1 and 16% on O2), 14% on Al and 12% on Mg. A mode can be low because its atoms are heavy, so these shares needn't show which atom is held most loosely.", "A separate calculation of its harmonic spectrum, by frozen waves, found no imaginary mode at its own wavevectors."]}, "run_times": {"this_property": ["Drawing of randomly displaced supercells: 4 s on 4 vCPUs (AMD EPYC).", "r²SCAN+U single point, 30 runs (spin-polarised): from 25 s (168 atoms, 2 k-points) to 2.5 min (280 atoms, 4 k-points) on 16 vCPUs (AMD EPYC), summing to 26 min.", "PBEsol+U single point (56 atoms, 3×3×3 k-mesh, spin-polarised): 34 s on 4 vCPUs (AMD EPYC).", "PBEsol+U single point (56 atoms, 5×5×5 k-mesh, spin-polarised): 27 s on 16 vCPUs (AMD EPYC).", "PBEsol+U relaxation (56 atoms, 3×3×3 k-mesh, spin-polarised, 5 steps): 22 s on 16 vCPUs (AMD EPYC).", "PBEsol+U single point with band energies, 3 runs (56 atoms, 5×5×5 k-mesh, spin-polarised): from 72 s (bands at 47 k-points) to 84 s (bands at 52 k-points) on 16 vCPUs (AMD EPYC), summing to 3.8 min.", "PBEsol+U DFPT permittivity and Born charges with their ground state (56 atoms, 36 k-points, further k-points of its own for the field's response, spin-polarised): 89 s on 16 vCPUs (AMD EPYC).", "phono3py and FourPhonon, phonon Boltzmann transport with three-phonon scattering and randomly sampled four-phonon processes, after a fit of force constants to given forces (28 atoms, 245 three-phonon q-points): 6.8 min on 16 vCPUs (AMD EPYC).", "Together these used 10 vCPU-hours."]}}